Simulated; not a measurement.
{"formula": "La2Ni4RhSb3", "space_group": "P-4m2", "property": "plasma frequency and Fermi velocity", "method": {"name": "r²SCAN", "program": "The DFT code and BoltzTraP2 26.3.1", "known_error": "In our tests on 28 metals, its plasma frequencies missed the measured ones by 13% in the median and were mostly too high, most of all in the magnets Fe and FeSn, at 1.7 and 2.6 times the measured."}, "notes": ["BoltzTraP2 interpolated the bands from 660 irreducible k-points. The sums over the Fermi surface are at 300 K, without spin–orbit coupling. The plasma frequency is Drude's, unscreened. All electrons are taken to have one mean free path λ, which isn't calculated. Correlations that make electrons heavier are left out."], "values": {"plasma_frequency_eV": 3.09, "rms_fermi_velocity_1e5_m_per_s": 2.73, "resistivity_times_mean_free_path_1e-16_ohm_m2": 14.9, "lowest_plasma_frequency_eV": 2.02, "highest_plasma_frequency_eV": 3.5, "resistivity_times_mean_free_path_along_best_axis_1e-16_ohm_m2": 11.9, "resistivity_times_mean_free_path_along_worst_axis_1e-16_ohm_m2": 30.0}, "structure": {"cell": {"a": 4.32, "c": 10.305}, "sites": [["La", "2g", 0, 0.5, 0.254], ["Ni", "1a", 0, 0, 0], ["Ni", "1b", 0.5, 0.5, 0], ["Ni", "2g", 0, 0.5, 0.6288], ["Rh", "1c", 0.5, 0.5, 0.5], ["Sb", "1d", 0, 0, 0.5], ["Sb", "2g", 0, 0.5, 0.8726]], "relaxed_in": "r²SCAN", "starting_structure": "a calculated one from the Alexandria database"}, "ground_state": {"method": "r²SCAN", "program": "dft", "energy_above_hull_meV_per_atom": 80, "magnetic_order": "none"}, "notes_on_the_results": {"notes": ["The plasma frequency is 3.50 eV in the ab plane and 2.02 along c, with a root mean square of 3.09. On their own k-mesh, these sums have 0.94 states per eV and atom at the Fermi level.", "The resistivity times λ is 11.9 × 10⁻¹⁶ Ω m² in the ab plane and 30.0 along c, with a harmonic mean of 14.9."]}, "run_times": {"this_property": ["r²SCAN single point with band energies (10 atoms, 256 k-points, bands at 50 k-points): 34 s on 4 vCPUs (AMD EPYC).", "r²SCAN single point with band energies, 7 runs (10 atoms, 256 k-points): from 20 s (bands at 126 k-points) to 34 s (bands at 320 k-points) on 16 vCPUs (AMD EPYC), summing to 3.5 min.", "BoltzTraP2, band interpolation and Boltzmann transport, 4 runs (10 atoms): from 4 s (8 bands, 50 irreducible k-points) to 6 s (7 bands, 660 irreducible k-points) on 4 vCPUs (Intel Xeon), summing to 19 s.", "Together these used 59 vCPU-minutes."]}}